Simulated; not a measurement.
{"formula": "Y4As3S", "space_group": "I4/mmm", "property": "plasma frequency and Fermi velocity", "method": {"name": "r²SCAN", "program": "The DFT code and BoltzTraP2 26.3.1", "known_error": "In our tests on 28 metals, its plasma frequencies missed the measured ones by 13% in the median and were mostly too high, most of all in the magnets Fe and FeSn, at 1.7 and 2.6 times the measured."}, "notes": ["BoltzTraP2 interpolated the bands from 105 irreducible k-points. The sums over the Fermi surface are at 300 K, without spin–orbit coupling. The plasma frequency is Drude's, unscreened. All electrons are taken to have one mean free path λ, which isn't calculated. Correlations that make electrons heavier are left out."], "structure": {"cell": {"a": 5.756, "c": 11.497}, "sites": [["Y", "4c", 0, 0.5, 0], ["Y", "4e", 0, 0, 0.2497], ["As", "2a", 0, 0, 0], ["As", "4d", 0, 0.5, 0.25], ["S", "2b", 0, 0, 0.5]], "relaxed_in": "r²SCAN", "starting_structure": "a calculated one from the Alexandria database"}, "values": {"plasma_frequency_eV": 3.82, "rms_fermi_velocity_1e5_m_per_s": 8.09, "resistivity_times_mean_free_path_1e-16_ohm_m2": 27.3, "lowest_plasma_frequency_eV": 3.7, "highest_plasma_frequency_eV": 3.88, "resistivity_times_mean_free_path_along_best_axis_1e-16_ohm_m2": 26.2, "resistivity_times_mean_free_path_along_worst_axis_1e-16_ohm_m2": 29.9}, "ground_state": {"method": "r²SCAN", "program": "dft", "energy_above_hull_meV_per_atom": 0, "magnetic_order": "none"}, "notes_on_the_results": {"notes": ["The plasma frequency is 3.88 eV in the ab plane and 3.70 along c, with a root mean square of 3.82. On their own k-mesh, these sums have 0.20 states per eV and atom at the Fermi level.", "The resistivity times λ is 26.2 × 10⁻¹⁶ Ω m² in the ab plane and 29.9 along c, with a harmonic mean of 27.3."]}, "run_times": {"this_property": ["r²SCAN single point with band energies, 2 runs (8 atoms, 245 k-points): 13 s (bands at 46 k-points) and 20 s (bands at 105 k-points) on 4 vCPUs (AMD EPYC).", "r²SCAN single point with band energies (8 atoms, 245 k-points, bands at 320 k-points): 17 s on 16 vCPUs (AMD EPYC).", "BoltzTraP2, band interpolation and Boltzmann transport, 2 runs (8 atoms, 4 bands): 6 s (46 irreducible k-points) and 6 s (105 irreducible k-points) on 4 vCPUs (Intel Xeon).", "Together these used 7.5 vCPU-minutes."]}}